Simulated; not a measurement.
{"formula": "Sr2Pt4ZnIn3", "space_group": "P-4m2", "property": "plasma frequency and Fermi velocity", "method": {"name": "r²SCAN", "program": "The DFT code and BoltzTraP2 26.3.1", "known_error": "In our tests on 28 metals, its plasma frequencies missed the measured ones by 13% in the median and were mostly too high, most of all in the magnets Fe and FeSn, at 1.7 and 2.6 times the measured."}, "notes": ["BoltzTraP2 interpolated the bands from 228 irreducible k-points. The sums over the Fermi surface are at 300 K, without spin–orbit coupling. The plasma frequency is Drude's, unscreened. All electrons are taken to have one mean free path λ, which isn't calculated. Correlations that make electrons heavier are left out."], "structure": {"cell": {"a": 4.685, "c": 10.314}, "sites": [["Sr", "2g", 0, 0.5, 0.244], ["Pt", "1a", 0, 0, 0], ["Pt", "1b", 0.5, 0.5, 0], ["Pt", "2g", 0, 0.5, 0.6185], ["Zn", "1c", 0.5, 0.5, 0.5], ["In", "1d", 0, 0, 0.5], ["In", "2g", 0, 0.5, 0.8739]], "relaxed_in": "r²SCAN", "starting_structure": "a calculated one from the Alexandria database"}, "values": {"plasma_frequency_eV": 4.65, "rms_fermi_velocity_1e5_m_per_s": 6.69, "resistivity_times_mean_free_path_1e-16_ohm_m2": 15.9, "lowest_plasma_frequency_eV": 3.31, "highest_plasma_frequency_eV": 5.2, "resistivity_times_mean_free_path_along_best_axis_1e-16_ohm_m2": 12.7, "resistivity_times_mean_free_path_along_worst_axis_1e-16_ohm_m2": 32.2}, "ground_state": {"method": "r²SCAN", "program": "dft", "energy_above_hull_meV_per_atom": 62, "magnetic_order": "none"}, "notes_on_the_results": {"notes": ["The plasma frequency is 5.20 eV in the ab plane and 3.31 along c, with a root mean square of 4.65. On their own k-mesh, these sums have 0.42 states per eV and atom at the Fermi level.", "The resistivity times λ is 12.7 × 10⁻¹⁶ Ω m² in the ab plane and 32.2 along c, with a harmonic mean of 15.9."]}, "run_times": {"this_property": ["r²SCAN single point with band energies (10 atoms, 196 k-points, bands at 40 k-points): 34 s on 4 vCPUs (Intel Xeon).", "r²SCAN single point with band energies, 4 runs (10 atoms, 196 k-points): from 11 s (bands at 105 k-points) to 45 s (bands at 320 k-points) on 16 vCPUs, summing to 2.0 min.", "BoltzTraP2, band interpolation and Boltzmann transport, 3 runs (10 atoms): from 5 s (10 bands, 40 irreducible k-points) to 6 s (10 bands, 228 irreducible k-points) on 4 vCPUs (AMD EPYC), summing to 16 s.", "Together these used 35 vCPU-minutes."]}}